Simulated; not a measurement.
{"formula": "Sr6In2O", "space_group": "Fm-3m", "property": "Bader charges", "method": {"name": "r²SCAN, with Bader's analysis of the density", "program": "our DFT code", "known_error": "In our tests on over 100 crystals, our DFT code's and VASP's mean charges of an element differed by 0.01 e in the median, and by about 0.3 e at most, in perchlorates, where our DFT code's match a calculation with all the electrons."}, "notes": ["A Bader charge is not an oxidation state: in a salt it's usually smaller, and in an alloy it also counts how the atoms share the space.", "Our own script averages the atoms' charges, and gives any maximum of the density on a bond between two like atoms of a non-metal or metalloid to those atoms.", "Electrons between the atoms, as in an electride, count as an atom's unless the density has a maximum there.", "The remaining notes are on the crystal's structure and ground state.", "r²SCAN can give a metal moments that are too large, or that the real one lacks, and can choose the wrong order."], "values": {"mean_charges_e": {"Sr": 1.19, "In": -2.53, "O": -1.56}, "mean_basin_volumes_Å3": {"Sr": 24.2, "In": 65.5, "O": 16.8}, "electrons_outside_the_atoms_per_formula_unit": 0.52}, "structure": {"cell": {"a": 10.653}, "sites": [["Sr", "24e", 0.2403, 0, 0], ["In", "8c", 0.25, 0.25, 0.25], ["O", "4a", 0, 0, 0]], "relaxed_in": "r²SCAN", "starting_structure": "a calculated one from the Alexandria database"}, "ground_state": {"method": "r²SCAN", "program": "our DFT code", "energy_above_hull_meV_per_atom": 53, "magnetic_order": "ferromagnetic", "kind_of_order_is_decided_in_this_method": false}, "notes_on_the_results": {"notes": ["The density has maxima away from the nuclei, whose 0.52 electrons per formula unit belong to no atom.", "The basins leave out 3% of the cell, where the density is under 0.001 electrons per bohr³ or belongs to no atom."]}, "run_times": {"this_property": ["Our DFT code, r²SCAN single point with Bader charges (9 atoms, 7×7×7 k-mesh, spin-polarised): 46 s on 4 vCPUs (AMD EPYC)."]}}